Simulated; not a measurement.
{"formula": "PtC10N2H8Br2Cl2", "space_group": "P-1", "property": "effective masses", "method": {"name": "r²SCAN+rVV10 without spin–orbit coupling or phonons, as the bare bands' conductivity masses, averaged over each edge's carriers at 300 K", "program": "The DFT code and BoltzTraP2 26.3.1"}, "notes": ["A carrier's mass is the harmonic mean over directions.", "The distance to the next band is the least at one k-point, among the states within 0.1 eV of the edge.", "Spin–orbit coupling on its heavy atoms can change the masses markedly.", "Coordinates of k are in the reciprocal axes of the conventional cell.", "The remaining notes are on the crystal's structure and ground state.", "In a crystal of molecules, the gap in r²SCAN+rVV10 was typically 35 to 45% narrower than by G₀W₀ in our tests.", "With spin–orbit coupling a gap in r²SCAN+rVV10 is usually too narrow, so it needn't be nearer the real one than the gap without."], "structure": {"cell": {"a": 3.891, "b": 8.312, "c": 10.11, "alpha": 89.06, "beta": 81.56, "gamma": 78.19}, "sites": [["N", "2i", 0.0379, 0.8256, 0.1397], ["H", "2i", 0.0602, 0.5647, 0.8156], ["H", "2i", 0.1288, 0.3328, 0.9795], ["H", "2i", 0.1468, 0.4813, 0.3987], ["H", "2i", 0.1913, 0.9755, 0.272], ["Pt", "1a", 0, 0, 0], ["C", "2i", 0.0013, 0.5527, 0.2061], ["C", "2i", 0.0355, 0.3215, 0.8851], ["C", "2i", 0.1106, 0.5791, 0.327], ["C", "2i", 0.1369, 0.8549, 0.2576], ["C", "2i", 0.1702, 0.7335, 0.353], ["Br", "2i", 0.2839, 0.7815, 0.5216], ["Cl", "2i", 0.371, 0.8169, 0.8457]], "relaxed_in": "r²SCAN+rVV10", "starting_structure": "a measured one from the Crystallography Open Database"}, "values": {"electron_mass_mₑ": 4.8, "electron_masses_by_direction_mₑ": {"at 20° from [1−10]": 3.4, "at 16° from a": 5.0, "at 18° from [1−1−1]": 7.5}, "electron_density_of_states_mass_mₑ": 5.6, "effective_density_of_conduction_states_at_300_K_per_cm3": 3.4e+20, "conduction_bottom_at": "near k = (0.42, −0.05, 0.25)", "distance_to_the_next_conduction_band_eV": 0.32, "hole_mass_mₑ": 4.5, "hole_masses_by_direction_mₑ": {"along a": 1.6, "normal to the ac plane": 30, "normal to the ab plane": 48}, "hole_density_of_states_mass_mₑ": 5.8, "effective_density_of_valence_states_at_300_K_per_cm3": 3.5e+20, "valence_top_at": "zone-boundary point k = (0.5, 0.5, 0)", "distance_to_the_next_valence_band_eV": 0.18}, "ground_state": {"method": "r²SCAN+rVV10", "program": "dft", "energy_above_hull_meV_per_atom": 287, "magnetic_order": "none"}, "notes_on_the_results": {"on_the_method": {"known_error": "We have no test on crystals of molecules or on bands as narrow as its electrons' and holes', whose masses depend strongly on the functional, and whose real carriers often hop as small polarons."}}, "run_times": {"this_property": ["r²SCAN+rVV10 single point with band energies, 6 runs (25 atoms, 36 k-points): from 6 s (bands at 1 k-point) to 21 s (bands at 320 k-points) on 16 vCPUs (AMD EPYC), summing to 82 s.", "BoltzTraP2, band interpolation and Boltzmann transport (25 atoms, 4 bands, 529 irreducible k-points): 6 s on 4 vCPUs (AMD EPYC).", "Together these used 22 vCPU-minutes."]}}